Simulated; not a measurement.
{"formula": "V5Ge3", "space_group": "I4/mcm", "property": "relaxed structure and ground state", "method": {"name": "r²SCAN+D4", "program": "dft", "in_general": "The crystal is relaxed with density functional theory in a plane-wave PAW code, using r²SCAN+D4, with spin. That is r²SCAN, a meta-GGA functional, with the D4 correction for dispersion forces. DFT starts from a learned potential's guess (PET-MAD or PET-OMat) where that lies near the starting structure, and from the starting structure too where the guess goes far. A few collinear magnetic orders are tried wherever a moment survives, and the relaxation keeps the starting symmetry unless such an order lowers it. All this is at 0 K, for perfectly ordered crystals, without zero-point energy, spin–orbit coupling or a Hubbard U. D4 adds an attraction between pairs of atoms, whose strength goes by their elements, their numbers of neighbours and their estimated charges, and a term for triples. For many elements the pairs' strength can change abruptly with the number of neighbours, which put steps of up to 40 meV per atom in the energies of their measured crystals as we scaled the cells. Such steps turned up with Be, Na, Mg, K, Ca, Cr, Mn, Fe, Co, Ni, Rb, Sr, Tc, Ru, Pd, In, Sn, Cs, Ba, Eu, Re, Os, Tl and Pb, though seldom with some of them. Smaller ones, of up to about 7 meV per atom, also turned up with some of the other elements, most often Mo and W.", "caveats": ["In our tests, without D4, r²SCAN made most magnetic metals' net moments too large, a few by over half. A weak moment can be several times too large, and even a large one may not be real."]}, "notes": ["In our tests, without D4, r²SCAN made most magnetic metals' net moments too large, a few by over half. A weak moment can be several times too large, and even a large one may not be real."], "values": {"volume_Å3_per_atom": 13.72, "density_g_per_cm3": 7.15, "formation_energy_eV_per_atom": -0.442, "band_gap_eV": 0.0, "magnetic_order": "antiferromagnetic", "net_spin_moment_μB_per_formula_unit": 0.0, "largest_atomic_spin_moment_μB": 0.99}, "structure": {"cell": {"a": 9.555, "c": 4.808}, "sites": [["V", "4b", 0, 0.5, 0.25], ["V", "16k", 0.0762, 0.2281, 0], ["Ge", "4a", 0, 0, 0.25], ["Ge", "8h", 0.1652, 0.6652, 0]], "relaxed_in": "r²SCAN+D4", "starting_structure": "a calculated one from the Materials Project", "before_relaxation": {"space_group": "I4/mcm", "cell": {"a": 9.576, "c": 4.853}, "sites": [["V", "4b", 0, 0.5, 0.25], ["V", "16k", 0.0749, 0.2286, 0], ["Ge", "4a", 0, 0, 0.25], ["Ge", "8h", 0.1664, 0.6664, 0]]}}, "notes_on_the_results": {"notes": ["Relaxed V₅Ge₃: space group I4/mcm, 16 atoms in the primitive cell, 13.72 Å³ per atom, 7.15 g/cm³", "Neighbours: V1 has 10 V (2 at 2.40 and 8 at 2.95 Å) and 4 Ge at 2.53 Å. V2 has 6 Ge at 2.52 to 2.75 Å and 9 V at 2.64 to 3.25 Å. Ge1 has 2 Ge at 2.40 Å and 8 V at 2.59 Å. Ge2 has 10 V at 2.52 to 2.75 Å.", "Formation energy: −0.442 eV per atom, from bcc V (space group Im-3m) and Ge (space group Fd-3m).", "Magnetism: antiferromagnetic, with no net moment. Spins are opposed in all of the V2–V2 pairs at 2.64 Å and in all at 2.81 Å. The moments within atomic spheres, whose radii are about 0.4 of each atom's shortest bond and so grow with it, are V2 ±0.99 μB.", "This is the lowest state found from nine collinear starts. On the structure relaxed from parallel spins, rougher runs with fewer k-points give the states these energies in meV per magnetic atom, by the share of V2–V2 pairs that are opposed: this order (all at 2.64 Å), −12.8; no moments, 0. With each relaxed and with the full k-points, this state lies 16.4 meV per magnetic atom below the state without moments. The atoms that count as magnetic here are 4/5 of the V.", "Band gap (r²SCAN+D4): none, so it is a metal. The density of states at the Fermi level, averaged over about 0.1 eV, is 0.34 per eV per atom."]}, "run_times": {"this_calculation": ["r²SCAN+D4 single point, 5 runs (16 atoms): from 10 s (45 k-points, spin-polarised) to 27 s (160 k-points, spin-polarised, light settings) on 4 vCPUs (AMD EPYC), summing to 88 s.", "r²SCAN+D4 single point, 7 runs: from 12 s (16 atoms, 648 k-points) to 1.7 min (32 atoms, 80 k-points, spin-polarised, light settings) on 16 vCPUs, summing to 3.8 min.", "r²SCAN+D4 relaxation, 3 runs (16 atoms): from 12 s (160 k-points, 6 steps) to 19 s (180 k-points, spin-polarised, 6 steps) on 16 vCPUs (AMD EPYC), summing to 43 s.", "r²SCAN+D4 single point with band energies (16 atoms, 500 k-points, bands at 166 k-points, spin-polarised): 35 s on 16 vCPUs (AMD EPYC).", "Together these used 87 vCPU-minutes."]}}